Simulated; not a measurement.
{"formula": "TlCuPaSe3", "space_group": "Cmcm", "property": "orbital make-up of the electronic states", "method": {"name": "r²SCAN+rVV10, with Löwdin's projections of the states", "program": "our DFT code", "known_error": "In our tests on 61 crystals, our DFT code and VASP agreed within 0.05 eV on a centre and 1 point on a share nine times in ten, but another choice of orbitals often changes a share by 10 to 60% of itself, and typically moves a centre by 0.1 eV, or by 0.3 for an early metal's d and 0.7 for a metal's p."}, "notes": ["Our DFT code projects the states on free atoms' orbitals, made orthogonal by Löwdin's method, and our own script averages over energy, so counts and shares are approximate.", "A shell's centre is the mean energy of the middle 80% of its filled states, over all its element's atoms, and its marks are the means around their 10% and 90% points. Its count includes its share of the bonds, so a formally empty shell has one too.", "Energies are from the valence-band top, and states are counted down to −12 eV, or −17 for Tl 6s, Tl 6p, Pa 6d and Se 4p. A shell may have gaps between its marks, so its centre is a mean and needn't be a level. Weight in a distant band can pull a mark far out, and the centre too.", "In reality the 5f states of Pa are much changed by spin–orbit coupling and by correlation, which are left out, so their figures are only a rough guide.", "The shares of the highest filled and the lowest empty state are means over any states that are degenerate with them. Those within 0.3 eV can differ, since a flatter band nearby can outweigh that state.", "The rest of the states lies in shells that aren't named, such as most elements' outer s, or in no orbital, as between the atoms. Most metals' empty p shells aren't projected on, so their neighbours' counts and shares take in part of that weight.", "The d shell of Pa is wide enough to take in part of the neighbours' states, so its weight in the filled states can be too high.", "These states are calculated without spin–orbit coupling, which would split Se 4p and Tl 6p.", "The remaining notes are on the crystal's structure and ground state.", "Few compounds of Pa have been made, so a missing competing phase is likelier than usual.", "A partly filled 5f shell has several states in r²SCAN, and a calculation can end in one that is up to 0.1 eV per atom above the lowest, with another gap and another ranking of the magnetic orders.", "r²SCAN puts the filled 5f levels of protactinium too high and the empty ones too low, so the real gap may be much wider than r²SCAN's.", "With spin–orbit coupling a gap in r²SCAN+rVV10 is usually too narrow, so it needn't be nearer the real one than the gap without.", "r²SCAN+rVV10 can choose the wrong magnetic order, or give one to a crystal that really has none."], "caution": "The crystal's structure or ground state is in some doubt; see the notes after the results.", "structure": {"cell": {"a": 4.121, "b": 14.244, "c": 10.742}, "sites": [["Tl", "4c", 0, 0.2518, 0.25], ["Cu", "4c", 0, 0.535, 0.25], ["Pa", "4a", 0, 0, 0], ["Se", "4c", 0, 0.9342, 0.25], ["Se", "8f", 0, 0.3682, 0.5629]], "relaxed_in": "r²SCAN+rVV10", "starting_structure": "a calculated one from the Open Quantum Materials Database"}, "values": {"filled_shells": {"Tl 6s": {"electrons_per_atom": 1.9, "centre_eV": -5.48, "lower_mark_eV": -6.9, "upper_mark_eV": -2.5}, "Tl 6p": {"electrons_per_atom": 0.9, "centre_eV": null, "lower_mark_eV": null, "upper_mark_eV": -2.2}, "Cu 3d": {"electrons_per_atom": 9.7, "centre_eV": -2.84, "lower_mark_eV": -4.1, "upper_mark_eV": -1.7}, "Pa 6d": {"electrons_per_atom": 2.5, "centre_eV": null, "lower_mark_eV": null, "upper_mark_eV": -2.2}, "Pa 5f": {"electrons_per_atom": 1.9, "centre_eV": -1.02, "lower_mark_eV": -3.6, "upper_mark_eV": 0.0}, "Se 4p": {"electrons_per_atom": 4.5, "centre_eV": -3.54, "lower_mark_eV": -5.4, "upper_mark_eV": -1.7}}, "shares_within_0.3_eV_of_the_valence_band_top_percent": {"Pa 5f": 96, "Cu 3d": 2, "Se 4p": 1}, "shares_within_0.3_eV_of_the_conduction_band_bottom_percent": {"Pa 5f": 71, "Pa 6d": 12, "Tl 6p": 7, "Se 4p": 5, "Cu 3d": 1, "the rest": 4}, "shares_of_the_highest_filled_state_percent": {"Pa 5f": 97, "Cu 3d": 1, "Se 4p": 1}, "shares_of_the_lowest_empty_state_percent": {"Pa 5f": 72, "Pa 6d": 15, "Tl 6p": 5, "Se 4p": 3, "Cu 3d": 1, "the rest": 3}}, "ground_state": {"method": "r²SCAN+rVV10", "program": "our DFT code", "energy_above_hull_meV_per_atom": 0, "magnetic_order": "antiferromagnetic"}, "notes_on_the_results": {"notes": ["Part of Tl 6p lies far down, among the s bands, which pull its lower mark down to −13.6 eV, and can pull its centre too, which comes out at −5.37 eV, so neither is given as a value.", "Part of Pa 6d lies far down, among the s bands, which pull its lower mark down to −13.6 eV, and can pull its centre too, which comes out at −5.02 eV, so neither is given as a value.", "The remaining notes are on the crystal's structure and ground state.", "The ground state's moments on protactinium are the spins alone, without the orbital moments that spin–orbit coupling brings. The real moments on protactinium, and their order, may be quite different, or they may vanish.", "Against the structure on which the magnetic orders were first compared, the lowest one's relaxation strains the crystal by up to 3.0%.", "The ground state's band edges weren't searched for again with spin–orbit coupling, so its gap with that may be too wide."]}, "run_times": {"this_property": ["Our DFT code, r²SCAN+rVV10 single point with density of states (24 atoms, 48 k-points, 336-point k-mesh for the density of states, spin-polarised): 9.8 min on 16 vCPUs (Intel Xeon)."]}}